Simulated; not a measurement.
{"formula": "RbTl2Cu2F7", "space_group": "I4/mmm", "property": "a calculation that gave no result", "of": {"calculation": "magnetocrystalline anisotropy", "settings": {"functional": "r2SCAN", "self-consistent": false}}, "method": {"name": "magnetocrystalline anisotropy, for the crystal as relaxed in r²SCAN+U (U = 3 eV on Cu)", "program": "dft"}, "notes": ["The remaining notes are on the crystal's structure and ground state.", "In our tests on five chlorides and bromides, the gap in r²SCAN with a U was up to 1.5 eV too narrow. We have tested no fluoride, whose gap may be several eV too narrow.", "r²SCAN+U can choose the wrong magnetic order, or give one to a crystal that really has none.", "Where Cu is beyond divalent, the gap and the moments can be false: r²SCAN with a U gave both to LaCuO₃, whose films are paramagnetic metals (Wang et al., arXiv:2504.07369, 2025)."], "structure": {"cell": {"a": 4.194, "c": 21.32}, "sites": [["Rb", "2a", 0, 0, 0], ["Tl", "4e", 0, 0, 0.1815], ["Cu", "4e", 0, 0, 0.4085], ["F", "2b", 0, 0, 0.5], ["F", "4e", 0, 0, 0.3207], ["F", "8g", 0, 0.5, 0.092]], "relaxed_in": "r²SCAN+U (U = 3 eV on Cu)", "starting_structure": "a calculated one from the Alexandria database"}, "ground_state": {"method": "r²SCAN+U", "program": "dft", "energy_above_hull_meV_per_atom": 19, "magnetic_order": "antiferromagnetic"}, "notes_on_the_results": {"notes": ["The anisotropy is not settled, since the spins' response to spin–orbit coupling could not be solved in second variation. Self-consistent runs, which don't need that response, weren't made."]}, "run_times": {"this_calculation": ["r²SCAN single point with force-theorem magnetic anisotropy, stopped by an error (24 atoms, 36 k-points, spin-polarised): 63 s on 16 vCPUs (Intel Xeon).", "r²SCAN single point (24 atoms, 36 k-points, spin-polarised): 2.5 min on 4 vCPUs (Intel Xeon).", "r²SCAN single point (24 atoms, 60 k-points, spin-polarised): 51 s on 16 vCPUs (Intel Xeon).", "pymatgen, Ewald sums of magnetic dipoles: 1 s on 4 vCPUs (AMD EPYC).", "Together these used 41 vCPU-minutes."]}}